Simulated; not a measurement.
{"series": "Bi on Nb's site in different crystals", "what_changes": "the host, in order of its band gap", "about": "These values are gathered from the members' own records, and the series may have further members that aren't given here. A pair of members is compared in the methods that have both. The methods disagree on it if two put it in opposite orders, each by more than any stated margin, and it's otherwise too close to tell if one is within that margin. Signs are counted likewise. A percentage is null where the mean size is within the margin. Agreement between methods doesn't show that they're right.", "quantities": [{"quantity": "the donor level, at which it stops being positive, in eV below the conduction-band bottom", "methods_and_checks": ["Each member is one guest atom in a supercell at one k-point, corrected for the cell's size, and usually by a larger cell in r²SCAN, which in narrow gaps has four. With VASP its structures were searched for in PBEsol and relaxed in r²SCAN, with rVV10 where that is named. The hybrids HSE06 and DD-RSH-CAM, in our DFT code, start mainly from those and from each other's, and r²SCAN's levels are set against HSE06's band edges, so the three aren't independent. Spin–orbit coupling is left out. Where an element has several sites, members may be on different ones. A value that isn't settled is left out, and the members' own records have further doubts. On 104 measured levels r²SCAN was 14% of the gap off on average, which passed our mark. It missed on 3d metals on a site and in Ge. On 105 measured levels HSE06 was 13% of the gap off on average, which passed our mark. It missed on 3d metals on a site, on interstitials and in Ge. On 98 measured levels DD-RSH-CAM was 16% of the gap off on average, which passed our mark. It missed on 3d metals on a site, on interstitials, in Ge, on single acceptors, on interstitial hydrogen and on 3d metals. The tests of the method as it's run here weren't blind: the calculation, and our rules for which values count, were refined after results on those cases had been seen, though nothing was fitted to them. In earlier blind tests against measurement, all three passed our mark on hydrogen and missed it on single donors, and r²SCAN passed it on 3d metals and missed it on single acceptors. A level in the gap is never negative, so the tally of signs says nothing here."], "members": [{"member": "Nb2O5 (C2/c)", "note": "It rests on a trapped carrier's orbital in r²SCAN.", "r²SCAN": 3.36, "HSE06": 3.36, "DD-RSH-CAM": 3.29}, {"member": "LiNbO3 (R3c)", "note": "It is (+4/0) in HSE06 and DD-RSH-CAM. None is counted, though there may be one, in r²SCAN.", "HSE06": 3.96, "DD-RSH-CAM": 4.28}], "agreement": {"margin": 0.05, "all methods": {"on_each_member's_sign": {"agree": 2, "disagree": 0}, "on_each_pair's_order": {"agree": 1, "disagree": 0}}, "DD-RSH-CAM against HSE06": {"on_each_member's_sign": {"agree": 2, "disagree": 0}, "on_each_pair's_order": {"agree": 1, "disagree": 0}, "mean_difference": 0.125, "mean_absolute_difference_as_percent_of_the_mean_size": 5.3, "mean_absolute_difference_in_changes_between_members_as_percent_of_their_mean_size": 65.0}}}, {"quantity": "the acceptor level, at which it turns negative, in eV above the valence-band top", "methods_and_checks": ["Each member is one guest atom in a supercell at one k-point, corrected for the cell's size, and usually by a larger cell in r²SCAN, which in narrow gaps has four. With VASP its structures were searched for in PBEsol and relaxed in r²SCAN, with rVV10 where that is named. The hybrids HSE06 and DD-RSH-CAM, in our DFT code, start mainly from those and from each other's, and r²SCAN's levels are set against HSE06's band edges, so the three aren't independent. Spin–orbit coupling is left out. Where an element has several sites, members may be on different ones. A value that isn't settled is left out, and the members' own records have further doubts. On 104 measured levels r²SCAN was 14% of the gap off on average, which passed our mark. It missed on 3d metals on a site and in Ge. On 105 measured levels HSE06 was 13% of the gap off on average, which passed our mark. It missed on 3d metals on a site, on interstitials and in Ge. On 98 measured levels DD-RSH-CAM was 16% of the gap off on average, which passed our mark. It missed on 3d metals on a site, on interstitials, in Ge, on single acceptors, on interstitial hydrogen and on 3d metals. The tests of the method as it's run here weren't blind: the calculation, and our rules for which values count, were refined after results on those cases had been seen, though nothing was fitted to them. In earlier blind tests against measurement, all three passed our mark on hydrogen and missed it on single donors, and r²SCAN passed it on 3d metals and missed it on single acceptors. A level in the gap is never negative, so the tally of signs says nothing here."], "members": [{"member": "Nb2O5 (C2/c)", "note": "It is (0/−2) in each method.", "r²SCAN": 2.34, "HSE06": 2.24, "DD-RSH-CAM": 2.79}, {"member": "LiNbO3 (R3c)", "note": "It is (0/−2) in each method.", "r²SCAN": 2.83, "HSE06": 2.87, "DD-RSH-CAM": 3.65}], "agreement": {"margin": 0.05, "all methods": {"on_each_member's_sign": {"agree": 2, "disagree": 0}, "on_each_pair's_order": {"agree": 1, "disagree": 0}}, "HSE06 against r²SCAN": {"on_each_member's_sign": {"agree": 2, "disagree": 0}, "on_each_pair's_order": {"agree": 1, "disagree": 0}, "mean_difference": -0.03, "mean_absolute_difference_as_percent_of_the_mean_size": 2.7, "mean_absolute_difference_in_changes_between_members_as_percent_of_their_mean_size": 28.6}, "DD-RSH-CAM against r²SCAN": {"on_each_member's_sign": {"agree": 2, "disagree": 0}, "on_each_pair's_order": {"agree": 1, "disagree": 0}, "mean_difference": 0.635, "mean_absolute_difference_as_percent_of_the_mean_size": 24.6, "mean_absolute_difference_in_changes_between_members_as_percent_of_their_mean_size": 75.5}}}, {"quantity": "formation energy from the elements at 0 K, with the Fermi level in mid-gap, in eV", "methods_and_checks": ["The guest comes from its element at 0 K, and any atom that it replaces returns to its own, so no compound limits their chemical potentials. The Fermi level is in the middle of HSE06's gap, and each method has its own lowest charge there. The elements have r²SCAN's structures and magnetic orders in each method, but for weak moments and moves worth under 0.05 eV, and any change that r²SCAN found in a larger supercell is added in each. Unless it's noted otherwise, the r²SCAN and rev-vdW-DF2 values are VASP's, shifted by our DFT code's difference from it on single points in r²SCAN. The HSE06 value comes from the same code and supercells as its levels, with no dispersion forces. The rev-vdW-DF2 value comes from single points in VASP on r²SCAN's structures and spins, at each charge within 0.5 eV of the lowest in r²SCAN. HSE06's and rev-vdW-DF2's formation energies haven't been checked against measurements."], "members": [{"member": "Nb2O5 (C2/c)", "note": "HSE06's value rests on elemental Nb, and a hybrid is poorly suited to a metal with partly filled d bands. The shift of VASP's values is 0.46 eV upwards.", "r²SCAN": 7.68, "HSE06": 7.83, "rev-vdW-DF2": 7.4}, {"member": "LiNbO3 (R3c)", "note": "HSE06's value rests on elemental Nb, and a hybrid is poorly suited to a metal with partly filled d bands. The shift of VASP's values is 0.50 eV upwards.", "r²SCAN": 7.56, "HSE06": 7.73, "rev-vdW-DF2": 7.31}], "agreement": {"margin": 0.1, "all methods": {"on_each_member's_sign": {"agree": 2, "disagree": 0}, "on_each_pair's_order": {"agree": 0, "disagree": 0, "too_close_to_tell": 1}}, "HSE06 against r²SCAN": {"on_each_member's_sign": {"agree": 2, "disagree": 0}, "on_each_pair's_order": {"agree": 0, "disagree": 0, "too_close_to_tell": 1}, "mean_difference": 0.16, "mean_absolute_difference_as_percent_of_the_mean_size": 2.1, "mean_absolute_difference_in_changes_between_members_as_percent_of_their_mean_size": 16.7}, "rev-vdW-DF2 against r²SCAN": {"on_each_member's_sign": {"agree": 2, "disagree": 0}, "on_each_pair's_order": {"agree": 0, "disagree": 0, "too_close_to_tell": 1}, "mean_difference": -0.265, "mean_absolute_difference_as_percent_of_the_mean_size": 3.5, "mean_absolute_difference_in_changes_between_members_as_percent_of_their_mean_size": 25.0}}}]}